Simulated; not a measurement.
{"formula": "NaAg2TcF8", "space_group": "P2/m", "property": "electric field gradients and quadrupole couplings", "method": {"name": "r²SCAN+rVV10", "program": "dft", "known_error": "In our tests on 74 crystals, none a known magnet or with a U, 83 quadrupole couplings lay typically 10% from the measured ones, but small ones can be far off, and in four salts with nearly degenerate d orbitals Fe's Mössbauer splittings were mostly 1.6 to 3 times too large."}, "notes": ["The gradients are for atoms at rest. Vzz is the tensor's principal value of largest size. A coupling is the size of eQVzz/h, for the isotope's tabulated quadrupole moment Q (Stone, IAEA, INDC(NDS)-0833, 2021). A site's number counts its element's sites in the structure's order.", "The gradients are those of the magnetic state, whose order, uneven filling of the orbitals or slight distortion can give a site a gradient or an asymmetry that the structure's symmetry forbids. Where it makes a site's atoms differ, the largest is given. An NQR line leaves out the hyperfine field of that order, which would split it.", "The remaining notes are on the crystal's structure and ground state.", "Without a U, the gap in r²SCAN+rVV10 of a compound with moments on an open d shell can be several times too narrow.", "r²SCAN+rVV10 can choose the wrong magnetic order, or give one to a crystal that really has none."], "caution": "Some of these results are doubtful; see the notes after them.", "values": {"sites": {"Na": {"Vzz_1e21_V_per_m2": -2.1, "asymmetry": 0.42, "Vzz_axis": "towards a neighbouring F", "isotope": "23Na", "quadrupole_coupling_size_MHz": 5.28, "highest_NQR_line_MHz": 2.71}, "Ag": {"Vzz_1e21_V_per_m2": 6.99, "asymmetry": 0.99}, "Tc": {"Vzz_1e21_V_per_m2": 6.18, "asymmetry": 0.39, "isotope": "99Tc", "quadrupole_coupling_size_MHz": 19.3, "highest_NQR_line_MHz": 3.17}, "F1": {"Vzz_1e21_V_per_m2": 12.7, "asymmetry": 0.24}, "F2": {"Vzz_1e21_V_per_m2": 9.64, "asymmetry": 0.68}, "F3": {"Vzz_1e21_V_per_m2": 10.6, "asymmetry": 0.14}}}, "structure": {"cell": {"a": 4.662, "b": 6.982, "c": 5.274, "beta": 96.67}, "sites": [["Na", "1a", 0, 0, 0], ["Ag", "2l", 0.5, 0.2476, 0.5], ["Tc", "1b", 0, 0.5, 0], ["F", "2m", 0.3968, 0, 0.2596], ["F", "2n", 0.3657, 0.5, 0.2233], ["F", "4o", 0.1129, 0.2951, 0.7856]], "relaxed_in": "r²SCAN+rVV10", "starting_structure": "a calculated one from the Alexandria database"}, "ground_state": {"method": "r²SCAN+rVV10", "program": "dft", "energy_above_hull_meV_per_atom": 46, "magnetic_order": "antiferromagnetic"}, "notes_on_the_results": {"notes": ["Where the asymmetry is near 1, Vzz's sign and axis say little.", "The remaining notes are on the crystal's structure and ground state.", "The crystal's relaxation moved far from the starting structure."]}, "run_times": {"this_property": ["r²SCAN+rVV10 single point with electric field gradients (24 atoms, 280 k-points, spin-polarised): 27 s on 16 vCPUs (AMD EPYC)."]}}